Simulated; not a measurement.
{"formula": "Ca3AuZn2", "space_group": "P4/mmm", "property": "relaxed structure and formation energy", "method": {"name": "r²SCAN", "program": "dft", "known_error": "On alloys and other crystals with few anions or none in our tests, it missed measured formation enthalpies by 0.05 eV per atom and volumes by 1.5% on average. Its competing phases and elements may have used any of our builds. Put on one zero, their energies agreed within 0.13 meV per atom in nine of ten, but about one magnetic run in fifty ended in another state."}, "notes": ["A learned potential took the relaxation's first steps, and DFT finished it. No distortion of lower symmetry was looked for, except any that an order of spins or orbitals brings, so the crystal may be unstable against one.", "The values with spin–orbit coupling rest on a further run, with no atom moved. All the others leave it out.", "The hull is built from a list of measured and predicted phases of these elements, in the same method. Most of those were relaxed by a learned potential and then loosely by DFT, which in a few left the potential's cell as it was.", "In our tests the cohesive energies of 22 transition metals missed by 0.4 eV per atom on average, and a compound carries its elements' errors in proportion.", "The states at the Fermi level are averaged over about 0.1 eV.", "A label such as Ca1 counts that element's sites, in the structure's order.", "The formation energy is relative to fcc Ca, fcc Au and hcp Zn.", "Our list of phases has no other structure of this formula, so none was compared."], "structure": {"cell": {"a": 3.646, "c": 10.844}, "sites": [["Ca", "1a", 0, 0, 0], ["Ca", "2g", 0, 0, 0.3374], ["Au", "1d", 0.5, 0.5, 0.5], ["Zn", "2h", 0.5, 0.5, 0.1649]], "relaxed_in": "r²SCAN", "before_relaxation": {"source": "a calculated one from the Alexandria database", "space_group": "P4/mmm", "cell": {"a": 3.638, "c": 11.145}, "sites": [["Ca", "1a", 0, 0, 0], ["Ca", "2g", 0, 0, 0.3375], ["Au", "1d", 0.5, 0.5, 0.5], ["Zn", "2h", 0.5, 0.5, 0.1664]]}}, "values": {"formation_energy_eV_per_atom": -0.422, "energy_above_hull_meV_per_atom": 60, "cohesive_energy_eV_per_atom": 2.52, "band_gap_eV": 0.0, "states_at_fermi_level_per_eV_per_atom": 0.64, "unenhanced_sommerfeld_coefficient_mJ_per_K2_per_mol_of_atoms": 1.51, "density_g_per_cm3": 5.16, "volume_Å3_per_atom": 24.03, "magnetic_order": "none", "formation_energy_with_spin_orbit_eV_per_atom": -0.426, "band_gap_with_spin_orbit_eV": 0.0, "states_at_fermi_level_with_spin_orbit_per_eV_per_atom": 0.6, "dimensions_of_bonding": 3, "is_polar": false, "nearest_neighbours_Å": {"Ca–Au": 3.12, "Ca–Zn": 3.14}, "neighbours": {"Ca1": "8 Zn at 3.14 Å and 6 Ca (4 at 3.65 and 2 at 3.66 Å)", "Ca2": "4 Au at 3.12 Å, 4 Zn at 3.19 Å and 6 Ca (1 at 3.53, 4 at 3.65 and 1 at 3.66 Å)", "Au": "8 Ca at 3.12 Å [cube]", "Zn": "8 Ca (4 at 3.14 and 4 at 3.19 Å)"}, "shortest_distances_of_other_pairs_Å": {"Zn–Zn": 3.58, "Au–Zn": 3.63, "Au–Au": 3.65}, "lowest_mixture_of_other_formulas": [{"formula": "CaZn2", "space_group": "Imma", "share_of_atoms": 0.5, "formation_energy_eV_per_atom": -0.318, "structure_is_from": "the Materials Project"}, {"formula": "Ca5Au3", "space_group": "I4/mcm", "share_of_atoms": 0.267, "formation_energy_eV_per_atom": -0.71, "structure_is_from": "the Materials Project"}, {"formula": "Ca5Au2", "space_group": "C2/c", "share_of_atoms": 0.233, "formation_energy_eV_per_atom": -0.573, "structure_is_from": "the Materials Project"}], "energy_above_that_mixture_meV_per_atom": 60}, "notes_on_the_results": {"notes": ["No lower state came from starting with parallel or opposed spins."]}, "run_times": {"relaxation_and_ground_state": ["The learned potential PET-MAD, first guess at the structure, which DFT may not use (6 atoms): 12 s on 4 vCPUs (AMD EPYC).", "r²SCAN single point, 11 runs: from 9 s (6 atoms, 256 k-points, light settings) to 30 s (12 atoms, 128 k-points, spin-polarised, light settings) on 4 vCPUs (AMD EPYC), summing to 3.0 min.", "r²SCAN relaxation (6 atoms, 256 k-points, 5 steps): 17 s on 4 vCPUs (AMD EPYC).", "r²SCAN relaxation (6 atoms, 588 k-points, 5 steps): 12 s on 16 vCPUs (AMD EPYC).", "r²SCAN single point with band energies (6 atoms, 324 k-points, bands at 156 k-points): 13 s on 4 vCPUs (AMD EPYC).", "r²SCAN single point with density of states (6 atoms, 128 k-points, 1,024-point k-mesh for the density of states): 11 s on 4 vCPUs (AMD EPYC).", "r²SCAN+SOC single point with density of states (6 atoms, 128 k-points, 1,024-point k-mesh for the density of states): 14 s on 16 vCPUs (AMD EPYC).", "Together these used 22 vCPU-minutes."]}}